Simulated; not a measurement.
{"formula": "C17H13ClCuN2O6", "space_group": "P-1", "property": "magnetic ground state among collinear orders", "method": {"name": "r²SCAN+rVV10", "program": "dft", "known_error": "On insulators without a U in our tests, it told rightly whether a magnet has a net moment or is an antiferromagnet in 124 of 135, missed measured ordered moments by 0.4 μB on average, and gave an order to 9 of 22 that really have none. Its competing phases and elements may have used any of our builds. Put on one zero, their energies agreed within 0.13 meV per atom in nine of ten, but about one magnetic run in fifty ended in another state."}, "notes": ["The moments are spins alone, and a site's is that within a sphere whose radius is about 0.4 of its atom's shortest bond.", "A label such as N1 counts that element's sites, in the structure's order.", "Without a U, the gap in r²SCAN+rVV10 of a compound with moments on an open d shell can be several times too narrow."], "caution": "Some of these results are doubtful; see the notes after them.", "values": {"magnetic_order": "ferromagnetic", "kind_of_order_is_decided_in_this_method": false, "net_moment_μB_per_formula_unit": 1.0, "magnetisation_T": 0.029, "site_moments_μB": {"N1": 0.06, "N2": 0.05, "Cu": 0.65, "O1": 0.06, "O3": 0.06}, "list_of_orders": [{"order": "spins opposed in all of the Cu–Cu pairs at 3.42 Å, all at 7.98 Å and all at 9.09 Å", "energy_meV_per_magnetic_atom": -0.1}, {"order": "spins opposed in all of the Cu–Cu pairs at 3.42 Å, all at 7.98 Å and none at 9.09 Å", "energy_meV_per_magnetic_atom": -0.1}, {"order": "spins opposed in all of the Cu–Cu pairs at 3.42 Å, none at 7.98 Å and all at 9.09 Å", "energy_meV_per_magnetic_atom": -0.1}, {"order": "spins opposed in all of the Cu–Cu pairs at 3.42 Å, none at 7.98 Å and none at 9.09 Å", "energy_meV_per_magnetic_atom": -0.1}, {"order": "parallel spins", "energy_meV_per_magnetic_atom": 0}]}, "structure": {"cell": {"a": 8.18, "b": 9.225, "c": 11.754, "alpha": 79.18, "beta": 68.53, "gamma": 81.22}, "sites": [["N", "2i", 0.124, 0.0615, 0.2595], ["N", "2i", 0.1402, 0.086, 0.7051], ["H", "2i", 0.0111, 0.2696, 0.0273], ["H", "2i", 0.105, 0.4507, 0.3731], ["H", "2i", 0.0905, 0.4547, 0.7214], ["H", "2i", 0.1769, 0.8689, 0.9603], ["H", "2i", 0.2722, 0.3952, 0.0082], ["H", "2i", 0.2896, 0.2554, 0.6004], ["H", "2i", 0.328, 0.082, 0.315], ["H", "2i", 0.3629, 0.4613, 0.7685], ["H", "2i", 0.4395, 0.2959, 0.1477], ["H", "2i", 0.418, 0.0272, 0.9149], ["H", "2i", 0.4495, 0.8823, 0.537], ["H", "2i", 0.4841, 0.22, 0.7274], ["H", "2i", 0.4571, 0.3273, 0.3286], ["Cu", "2i", 0.0209, 0.8957, 0.3885], ["C", "2i", 0.0338, 0.3532, 0.4241], ["C", "2i", 0.037, 0.1092, 0.1798], ["C", "2i", 0.0852, 0.2307, 0.0887], ["C", "2i", 0.1081, 0.9777, 0.8029], ["C", "2i", 0.1221, 0.6603, 0.5978], ["C", "2i", 0.1735, 0.5454, 0.6795], ["C", "2i", 0.2055, 0.9545, 0.8809], ["C", "2i", 0.2222, 0.7864, 0.5448], ["C", "2i", 0.2301, 0.3003, 0.0778], ["C", "2i", 0.2646, 0.127, 0.2479], ["C", "2i", 0.2708, 0.1708, 0.6802], ["C", "2i", 0.3235, 0.2458, 0.1568], ["C", "2i", 0.3224, 0.549, 0.7065], ["C", "2i", 0.3408, 0.043, 0.8552], ["C", "2i", 0.3735, 0.7872, 0.576], ["C", "2i", 0.3763, 0.1516, 0.7523], ["C", "2i", 0.4231, 0.6707, 0.6525], ["O", "2i", 0.0993, 0.2663, 0.4951], ["O", "2i", 0.1366, 0.6718, 0.1194], ["O", "2i", 0.179, 0.8995, 0.4737], ["O", "2i", 0.2173, 0.6875, 0.2909], ["O", "2i", 0.3525, 0.8294, 0.0969], ["O", "2i", 0.4176, 0.5688, 0.1256], ["Cl", "2i", 0.282, 0.6892, 0.1571]], "relaxed_in": "r²SCAN+rVV10", "starting_structure": "a measured one from the Crystallography Open Database"}, "ground_state": {"method": "r²SCAN+rVV10", "program": "dft", "energy_above_hull_meV_per_atom": 442}, "notes_on_the_results": {"notes": ["By their coarse meshes of k-points, the list's energies can be several meV off.", "The lowest orders that were compared lie within 1 meV per magnetic atom of each other, so in this method the crystal would order only below about 10 K, if at all, unless other pairs of spins couple more strongly.", "Its volume ends 7% smaller than in the measured structure from which it began. The calculation leaves out thermal and zero-point expansion.", "The magnetic order is undecided, since the lowest states are too close to rank with confidence. One of them has opposed spins and no net moment, and the values are for another.", "No state is clearly lower than this one, of those found from 17 collinear starts. The list's distances and energies, per Cu, are from rougher runs with fewer k-points, on the structure relaxed from parallel spins. With the two compared states relaxed and with the full k-points, the lowest of them lies 0.1 meV per Cu below this state, which is too little to count. The list leaves out further states, from 0.0 up."]}}